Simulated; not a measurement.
{"formula": "Tl2Ni3Se4", "space_group": "Fmmm", "property": "phonon spectrum", "method": {"name": "harmonic phonons by finite displacements in r²SCAN", "program": "The DFT code for the forces and phonopy 4.13 for the interpolation, with our own scripts for the force constants and sums", "known_error": "In our tests of r²SCAN on insulators without moments, the highest optical frequency at Γ, without any longitudinal shift, was typically 1.3% from the measured one (91 crystals) and the entropy at 298 K 1.2% (62), with nine in ten within about 6 and 4%, but one soft polar mode was 30% too low."}, "notes": ["The force constants are from frozen waves at 5 distinct wavevectors, on a superlattice that is at least 12 Å across. The softest waves were calculated again with more k-points.", "The sums over the modes are given whether or not the crystal survives to each temperature, and leave out anharmonicity and thermal expansion.", "An instability between the calculated wavevectors could be missed, as could a weak one to a uniform strain.", "The Debye temperature is that of a Debye spectrum with the same mean frequency, and can lie far from the usual one, which rests on the sound waves.", "Wavevectors q are in the reciprocal axes of the conventional cell. After ≡ comes the shortest equivalent one.", "The vibrations are calculated without spin–orbit coupling, which can shift them with such heavy atoms."], "caution": "Some of these results are doubtful; see the notes after them.", "structure": {"cell": {"a": 6.02, "b": 10.559, "c": 12.845}, "sites": [["Tl", "8i", 0, 0, 0.3594], ["Ni", "4a", 0, 0, 0], ["Ni", "8e", 0.25, 0.25, 0], ["Se", "16m", 0, 0.1649, 0.1193]], "relaxed_in": "r²SCAN", "starting_structure": "a calculated one from the Alexandria database"}, "values": {"has_imaginary_modes": null, "highest_frequency_cm-1": 300, "optical_frequencies_at_gamma_cm-1": [24, 28, 36, 39, 46, 47, 83, 103, 106, 117, 121, 133, 139, 145, 170, 177, 185, 225, 245, 255, 275, 278, 282, 298], "frequencies_at_zone_boundary_cm-1": {"q = (0, 0, 1)": [3, 17, 26, 28, 30, 36, 45, 45, 47, 84, 102, 110, 118, 124, 137, 139, 143, 172, 175, 183, 224, 245, 256, 276, 279, 282, 300], "q = (0, 1, 0)": [20, 22, 33, 35, 40, 43, 45, 46, 80, 90, 96, 99, 101, 101, 131, 142, 164, 177, 179, 191, 203, 248, 258, 271, 278, 293, 298], "q = (1, 0, 0) ≡ (0, 1, 1)": [20, 28, 31, 35, 39, 39, 40, 41, 61, 82, 94, 95, 97, 99, 132, 141, 167, 178, 180, 196, 204, 248, 259, 271, 279, 293, 294], "q = (1/2, 1/2, 1/2)": [22, 23, 30, 30, 40, 44, 45, 50, 63, 86, 94, 96, 98, 103, 130, 143, 162, 178, 181, 192, 204, 252, 257, 271, 281, 288, 298]}, "dispersion_cm-1": {"(ζ, 0, 0)": {"ζ = 0": [0, 0, 0, 24, 28, 36, 39, 46, 47, 83, 103, 106, 117, 121, 133, 139, 145, 170, 177, 185, 225, 245, 255, 275, 278, 282, 298], "ζ = 1/2*": [20, 22, 25, 26, 39, 40, 40, 46, 66, 79, 94, 95, 100, 111, 119, 145, 163, 179, 183, 189, 206, 255, 255, 271, 281, 288, 297], "ζ = 1": [20, 28, 31, 35, 39, 39, 40, 41, 61, 82, 94, 95, 97, 99, 132, 141, 167, 178, 180, 196, 204, 248, 259, 271, 279, 293, 294]}, "(0, ζ, 0)": {"ζ = 0": [0, 0, 0, 24, 28, 36, 39, 46, 47, 83, 103, 106, 117, 121, 133, 139, 145, 170, 177, 185, 225, 245, 255, 275, 278, 282, 298], "ζ = 1/2*": [18, 19, 21, 31, 36, 37, 44, 46, 58, 87, 94, 103, 113, 114, 133, 141, 154, 174, 181, 183, 217, 246, 257, 273, 278, 288, 298], "ζ = 1": [20, 22, 33, 35, 40, 43, 45, 46, 80, 90, 96, 99, 101, 101, 131, 142, 164, 177, 179, 191, 203, 248, 258, 271, 278, 293, 298]}, "(0, 0, ζ)": {"ζ = 0": [0, 0, 0, 24, 28, 36, 39, 46, 47, 83, 103, 106, 117, 121, 133, 139, 145, 170, 177, 185, 225, 245, 255, 275, 278, 282, 298], "ζ = 1/2*": [2, 13, 23, 25, 28, 33, 42, 46, 47, 83, 104, 106, 118, 123, 135, 139, 144, 171, 176, 184, 224, 245, 255, 275, 279, 282, 299], "ζ = 1": [3, 17, 26, 28, 30, 36, 45, 45, 47, 84, 102, 110, 118, 124, 137, 139, 143, 172, 175, 183, 224, 245, 256, 276, 279, 282, 300]}}, "density_of_states": {"bin_width_cm-1": 20, "percent_of_modes": [3, 17, 10, 3, 8, 9, 4, 5, 6, 7, 3, 0, 7, 5, 9]}, "mean_frequency_cm-1": 135, "mean_frequency_by_element_cm-1": {"Tl": 33, "Ni": 184, "Se": 149}, "debye_temperature_of_the_mean_frequency_K": 259, "widest_gap_cm-1": 20, "branch_groups": [{"branches": 21, "range_cm-1": [0, 225], "kinetic_energy_percent": {"Se": 50, "Tl": 29, "Ni": 21}}, {"branches": 2, "range_cm-1": [245, 259], "kinetic_energy_percent": {"Ni": 75, "Se": 25}}, {"branches": 4, "range_cm-1": [270, 300], "kinetic_energy_percent": {"Ni": 76, "Se": 24}}], "zero_point_energy_meV_per_atom": 25.1, "vibrational_free_energy_meV_per_atom": {"50 K": 23, "100 K": 15, "200 K": -15, "298 K": -55, "600 K": -222, "1000 K": -504}, "vibrational_entropy_J_per_K_mol_atoms": {"50 K": 10.6, "100 K": 20.7, "200 K": 34.8, "298 K": 44.1, "600 K": 61.0, "1000 K": 73.7}, "isochoric_heat_capacity_J_per_K_mol_atoms": {"50 K": 11.4, "100 K": 17.8, "200 K": 22.4, "298 K": 23.7, "600 K": 24.6, "1000 K": 24.8}, "isochoric_specific_heat_at_298_K_J_per_g_K": 0.237, "mean_on_site_force_constant_N_per_m": {"Tl": 15, "Ni": 148, "Se": 127}, "rms_displacement_along_one_axis_at_298_K_Å": null, "rms_displacement_along_one_axis_at_0_K_Å": null, "rms_displacement_by_axis_at_298_K_Å": null}, "ground_state": {"method": "r²SCAN", "program": "dft", "energy_above_hull_meV_per_atom": 9, "magnetic_order": "none"}, "notes_on_the_results": {"notes": ["With so small a gap the electrons are smeared by 0.15 eV, as a metal's are, which can put some of them across it.", "The band gap in r²SCAN is too small for Born charges, so the LO–TO splitting is left out near Γ, and the top of each band of modes may be too low. So may the highest frequency, and any gap between the bands may be too wide or not be real.", "No mode is imaginary at the wavevectors that were calculated. Between them the interpolation dips to 8i cm⁻¹ in a few modes, which is probably its own error. Calculated directly at q = (1/4, 0, 0), where it gave 8i, the lowest mode is 9 cm⁻¹.", "The mode of 3 cm⁻¹ at the zone-boundary point q = (0, 0, 1) is within the calculation's noise of zero, and so might be imaginary.", "The zone's boundary is listed only where a wave doubles the cell. The softest mode there has 43% of its kinetic energy on Se, 31% on Tl and 26% on Ni, and moves the atoms mostly along a.", "The displacements are unsettled and may be far off, and the sums at 50 to 200 K are less sure than the rest, since they rest on the longest waves, which the interpolation makes too soft.", "The dispersion's lines are in the reciprocal axes of the conventional cell, and run from Γ up to the wave that doubles the primitive cell. A point with * is interpolated, which is least sure for the lowest branches, and can make a real mode imaginary. Here the interpolation may well make the lowest modes too soft. Without the LO–TO splitting, its longitudinal modes may be too low at ζ = 0, and any interpolated point is less sure.", "The remaining notes are on the crystal's structure and ground state.", "Without spin–orbit coupling, a narrow gap in r²SCAN of a compound of Sb, Te, Hg or Tl can be too wide as well as too narrow."]}, "run_times": {"this_property": ["r²SCAN single point (9 atoms, 360 k-points): 39 s on 4 vCPUs (Intel Xeon).", "r²SCAN single point, 60 runs: from 22 s (9 atoms, 360 k-points) to 9.7 min (72 atoms, 48 k-points) on 16 vCPUs (Intel Xeon), summing to 2.0 h.", "phonopy, phonon spectrum and thermal properties from given force constants (9 atoms): 2 s on 4 vCPUs (Intel Xeon).", "phonopy, phonon density of states from given force constants (9 atoms): 2 s on 4 vCPUs (Intel Xeon).", "phonopy, phonon dispersion from given force constants (9 atoms): 1 s on 4 vCPUs (Intel Xeon).", "Together these used 33 vCPU-hours."]}}